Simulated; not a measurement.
{"formula": "Pd6Au2Sb", "space_group": "C2/m", "property": "electric field gradients and quadrupole couplings", "method": {"name": "r²SCAN", "program": "our DFT code", "known_error": "These runs use's own PAW data, which differ from the ground state's."}, "notes": ["The gradients are for atoms at rest. Vzz is the tensor's principal value of largest size. A coupling is the size of eQVzz/h, for the isotope's tabulated quadrupole moment Q (Stone, IAEA, INDC(NDS)-0833, 2021). A site's number counts its element's sites in the structure's order.", "Spin–orbit coupling is left out, which can move the gradients at and beside Au and Sb. In our tests it moved some heavy elements' by next to nothing, and Bi's in Bi₂Se₃ by over half."], "caution": "Some of these results are doubtful; see the notes after them.", "structure": {"cell": {"a": 8.73, "b": 4.126, "c": 8.353, "beta": 105}, "sites": [["Pd", "4i", 0.0091, 0, 0.3326], ["Pd", "4i", 0.3393, 0, 0.4446], ["Pd", "4i", 0.3431, 0, 0.1066], ["Au", "4i", 0.3163, 0, 0.7616], ["Sb", "2a", 0, 0, 0]], "relaxed_in": "r²SCAN", "starting_structure": "a calculated one from the Alexandria database"}, "values": {"sites": {"Pd1": {"Vzz_1e21_V_per_m2": 5.46, "asymmetry": 0.1, "isotope": "105Pd", "quadrupole_coupling_size_MHz": 87.2, "highest_NQR_line_MHz": 26.1}, "Pd2": {"Vzz_1e21_V_per_m2": -1.12, "asymmetry": 0.75, "isotope": "105Pd", "quadrupole_coupling_size_MHz": 17.8, "highest_NQR_line_MHz": 4.91}, "Pd3": {"Vzz_1e21_V_per_m2": -5.03, "asymmetry": 0.76, "isotope": "105Pd", "quadrupole_coupling_size_MHz": 80.4, "highest_NQR_line_MHz": 22.1}, "Au": {"Vzz_1e21_V_per_m2": -5.62, "asymmetry": 0.23, "Vzz_axis": "at 44° to its shortest bond (to Pd)", "isotope": "197Au", "quadrupole_coupling_size_MHz": 74.3, "highest_NQR_line_MHz": 37.5}, "Sb": {"Vzz_1e21_V_per_m2": -10.1, "asymmetry": 0.8, "isotope": "121Sb", "quadrupole_coupling_size_MHz": 133, "highest_NQR_line_MHz": 36.2}}}, "ground_state": {"method": "r²SCAN", "program": "our DFT code", "energy_above_hull_meV_per_atom": 65, "magnetic_order": "none"}, "notes_on_the_results": {"notes": ["By Löwdin's projections in our DFT code, Au's d orbitals hold 9.72 electrons, and dxy + dx²−y² − (dxz + dyz)/2 − dz² is −0.01, with z along the axis of Vzz. These counts move charge from anions to cations, so they compare only between sites with like neighbours, and to about 0.03 electron. A positive imbalance makes Vzz more positive, but uneven p orbitals, which aren't counted, often outweigh it.", "The gradient at Pd1, Pd2 and Pd3 is what is left of large parts that cancel. In our repeats of gradients over 0.3 × 10²¹ V/m² that passed our other checks, our DFT code's and VASP's sizes differed by over a quarter at 3 of 36 sites of Pd.", "The gradient at Au is less sure than the known error says. Those of linear gold(I) were 11 to 38% too small, and those of square-planar gold(III) up to 1.9 mm/s off, most of all where the measured one is near zero.", "At Pd1, Pd2, Pd3 and Sb, a coarser mesh of k-points may change the gradient by up to a quarter, or by 0.04 × 10²¹ V/m² where it is small.", "Where the asymmetry is near 1, Vzz's sign and axis say little."]}, "run_times": {"this_property": ["Our DFT code, r²SCAN single point with electric field gradients (9 atoms, 2,800 k-points): 57 s on 16 vCPUs (Intel Xeon).", "Our DFT code, r²SCAN single point with electric field gradients on a coarser k-mesh as a check (9 atoms, 1,296 k-points): 3.0 min on 4 vCPUs (Intel Xeon).", "Our DFT code, r²SCAN single point (9 atoms, 576 k-points): 15 s on 16 vCPUs (AMD EPYC).", "Together these used 31 vCPU-minutes."]}}